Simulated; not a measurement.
{"formula": "La2Ni4AuSn3", "space_group": "P-4m2", "property": "Mössbauer parameters", "of": {"nucleus": "197Au"}, "method": {"name": "r²SCAN", "program": "dft", "known_error": "Those of linear gold(I) were 11 to 38% too small, and those of square-planar gold(III) up to 1.9 mm/s off, most of all where the measured one is near zero."}, "notes": ["Spin–orbit coupling is left out, which can move the gradients at and beside Au and Sn. In our tests it moved some heavy elements' by next to nothing, and Bi's in Bi₂Se₃ by over half.", "The line was fitted to shifts from −1.47 to +2.45 mm/s, so one outside that range may be further off."], "values": {"sites": {"Au": {"isomer_shift_mm_per_s": null, "quadrupole_splitting_mm_per_s": 1.66, "Vzz_1e21_V_per_m2": 15.6, "asymmetry": 0, "Vzz_axis": "along c"}}}, "structure": {"cell": {"a": 4.458, "c": 10.043}, "sites": [["La", "2g", 0, 0.5, 0.2471], ["Ni", "1a", 0, 0, 0], ["Ni", "1b", 0.5, 0.5, 0], ["Ni", "2g", 0, 0.5, 0.6277], ["Au", "1c", 0.5, 0.5, 0.5], ["Sn", "1d", 0, 0, 0.5], ["Sn", "2g", 0, 0.5, 0.8771]], "relaxed_in": "r²SCAN", "starting_structure": "a calculated one from the Alexandria database"}, "ground_state": {"method": "r²SCAN", "program": "dft", "energy_above_hull_meV_per_atom": 57, "magnetic_order": "none"}, "notes_on_the_results": {"notes": ["The parameters are for atoms at rest. Velocities are for the γ ray of 77.3 keV. The splitting has the sign of eQVzz, for the ground level's tabulated quadrupole moment Q of +547 mb (Stone, IAEA, INDC(NDS)-0833, 2021).", "At Au the isomer shift comes out as +3.90 mm/s.", "By Löwdin's projections in the DFT code, Au's d orbitals hold 9.65 electrons, and dxy + dx²−y² − (dxz + dyz)/2 − dz² is 0.00, with z along the axis of Vzz. These counts move charge from anions to cations, so they compare only between sites with like neighbours, and to about 0.03 electron. A positive imbalance makes Vzz more positive, but uneven p orbitals, which aren't counted, often outweigh it.", "The isomer shift is against a source in Pt, from the density at the nucleus by a straight line that is fitted to the measured shifts of 12 sites. It misses those by nearly a fifth of their range, so the shift isn't given as a value."]}, "run_times": {"this_property": ["r²SCAN single point with electric field gradients (10 atoms, 1,960 k-points): 84 s on 4 vCPUs (Intel Xeon).", "r²SCAN single point with electric field gradients on a coarser k-mesh as a check (10 atoms, 968 k-points): 2.2 min on 4 vCPUs (Intel Xeon).", "r²SCAN single point (10 atoms, 432 k-points): 63 s on 4 vCPUs (AMD EPYC).", "Together these used 19 vCPU-minutes."]}}